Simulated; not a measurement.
{"formula": "TiGe2O6", "space_group": "C2/c", "property": "point defect", "of": {"defect": "interstitial Ge"}, "method": {"name": "r²SCAN supercell at one k-point, searched from several starting structures in PBEsol, corrected for its size, and set against HSE06's band edges", "program": "VASP 6.6.1, with our DFT code for the band edges and the permittivity, and pydefect 0.10.1 for the correction"}, "notes": ["Charges from +4 to 0 were calculated, in a supercell of 72 atoms whose images lie 10.0 Å apart. There, at one mean-value k-point, away from Γ, VASP relaxed 18 defect structures with PBEsol, and then, with r²SCAN, the best at each charge that the defect held. A relaxation stops, often at its first step in the second functional, once it is predicted to gain under 4 meV more in the first or 8 meV in the second, and that gain is counted. One that runs out of steps may have up to 50 meV left. The size correction (after Kumagai and Oba) uses a static permittivity of 9.3 to 13.0 by axis.", "Each charge's spin was chosen at a k-point that splits degenerate levels, and in PBEsol unless another came close there, so a higher one may be the true one. Only its likeliest places were calculated, so a lower one may have been missed. Only the nearest neighbours are listed, so longer bonds may be left out.", "The remaining notes are on the crystal's structure and ground state.", "In a wide-gap oxide of Ti, V, Nb, Ta, Mo or W, the gap in r²SCAN is typically 0 to 15% below the measured edge of absorption, by our tests."], "caution": "Some of these results are doubtful; see the notes after them.", "values": {"stable_charges": null, "transition_levels": null, "formation_energy_with_fermi_level_at_valence_band_top_eV": null, "formation_energy_with_fermi_level_in_mid_gap_eV": null}, "structure": {"cell": {"a": 9.969, "b": 8.89, "c": 5.554, "beta": 109.84}, "sites": [["Ti", "4e", 0, 0.1019, 0.25], ["Ge", "8f", 0.2049, 0.4139, 0.2572], ["O", "8f", 0.1075, 0.0681, 0.6251], ["O", "8f", 0.1346, 0.5232, 0.4444], ["O", "8f", 0.1418, 0.23, 0.2448]], "relaxed_in": "r²SCAN", "starting_structure": "a calculated one from the Materials Project"}, "ground_state": {"method": "r²SCAN", "program": "our DFT code", "energy_above_hull_meV_per_atom": 51, "magnetic_order": "none"}, "notes_on_the_results": {"notes": ["The band edges are HSE06's, by our DFT code, 5.1 eV apart. Aligned by the mean electrostatic potential, HSE06's valence-band top lies 0.80 eV below r²SCAN's, and its conduction-band bottom 0.53 eV above r²SCAN's, whose gap is 3.80 eV with the supercell's settings. Unless it is said below, a deep level stays put while those edges move, so its depth changes by that edge's shift.", "The defect's levels aren't settled, since at a charge of +4, +2 and 0 the whole cell rearranged. Started from the same rearrangement, the perfect supercell gains nothing that matters in PBEsol, so the rearrangement is the defect's own, and reaches too far for this cell.", "The study goes on without counting those runs of the defect, so none of the numbers below is settled. That leaves no calculated state at a charge of 0, though one there may be stable. It may lie far lower, so any formation energy below may be far too high, and any charge beyond those that were calculated is a guess. As the Fermi level rises through the gap, the defect's charge goes from +4 to +3, then +2, then +1, then 0. (+4/+3) lies 1.95 eV above the valence-band top and 3.17 eV below the conduction-band bottom. (+3/+2) lies 3.63 eV above the valence-band top and 1.49 eV below the conduction-band bottom. (+2/+1) lies 4.50 eV above the valence-band top and 0.62 eV below the conduction-band bottom. (+1/0) isn't settled: at a charge of 0, a state that holds its electron may be missing. It isn't known whether the defect can turn negative. At a charge of +1 the electron has a wide orbital made of the band's own states, so that electron's energy is counted from the conduction-band bottom, and moves with it from r²SCAN to HSE06.", "At a charge of +2, it has 4 O at 1.88 to 2.15 Å, and one Ge atom has moved 1.4 Å off its site. At a charge of +1, with one unpaired electron and 65% of the atoms' spin on one Ti, it has 4 O at 1.87 to 2.18 Å, and one Ge atom has moved 1.4 Å off its site. At a charge of +3, with one unpaired electron and 36% of the atoms' spin on one Ge, it has 6 O at 2.11 to 2.25 Å. At a charge of +4, it has 6 O at 1.95 to 2.05 Å.", "Formation energy, not settled: 0.56 eV with the Fermi level in mid-gap (−9.09 eV at the valence-band top and 5.90 eV or less at the conduction-band bottom), under the conditions of growth that favour the defect most, with a chemical potential, counted from the element at 0 K, of 0.00 eV for Ge, in equilibrium with elemental Ge. Under the conditions that favour it least, it costs 3.25 eV more. Where the energy is below zero, the defect would form until it had moved the Fermi level. These energies put the crystal 51 meV per atom above its competing phases of other formulas, so it is taken as level with them, which narrows the chemical potentials' range or fixes them.", "At a charge of +4 the defect can capture an electron from the conduction-band bottom, which frees 3.17 eV. Its luminescence isn't settled, since its levels aren't, so these numbers are only for information. The atoms then move, by 3.5 amu^½ Å in mass-weighted distance, and give 1.14 eV to phonons, so the emission peaks at 2.03 eV. Of that relaxation, 0.30 eV is the correction for the cell's size, mostly for the ions' polarisation beyond it. The motion and its forces are only those within the cell. By the forces that set off that motion, the phonons' mean energy is 47 meV, and so the Huang–Rhys factor is 24. That makes the band 0.54 eV wide at half its height in the cold, and 0.64 eV at 300 K. The two states' parabolas cross 0.90 eV up, which is the classical barrier to capture without light. Any error in HSE06's gap passes into these energies.", "At a charge of +4, +3, +2 and 0 at least one starting structure didn't settle, or rearranged the whole cell, and is left out.", "These further numbers aren't settled. States at a charge of +4, +2 and 0 aren't counted, since the whole cell rearranged. If they are counted, then by r²SCAN's own states, at +4, +3, +2, +1 and 0, (+4/+2) lies 1.89 eV above the valence-band top, the metastable (+1/0) lies 2.44 eV below the conduction-band bottom and (+2/0) lies 0.20 eV below the conduction-band bottom. A carrier in a wide orbital is counted from its band edge there, and moves with it from r²SCAN to HSE06. The energy of so spread an electron depends on the cell. At its one k-point, the perfect crystal's lowest empty level lies 0.09 eV above the conduction-band bottom. The formation energy in mid-gap is then −1.05 eV, under the conditions of growth that favour the defect most.", "The remaining notes are on the crystal's structure and ground state.", "The crystal's relaxation moved far from the starting structure."], "on_the_method": {"known_error": "This sort of defect wasn't checked systematically, but donors' levels deeper than 0.1 eV were 0.4 eV from measured ones on average, and anion vacancies' 0.6 eV; formation energies were 0.5 eV off for Schottky and Frenkel pairs, nearly all in halides, and a like calculation of neutral oxygen vacancies was 0.8 eV off."}}, "run_times": {"this_property": ["Our DFT code, r²SCAN single point (18 atoms, 36 k-points): 6 s on 4 vCPUs (AMD EPYC).", "Our DFT code, HSE06 single point with band energies (18 atoms, 30 k-points, bands at 3 k-points): 42 s on 16 vCPUs (AMD EPYC).", "Our DFT code, r²SCAN single point with band energies (18 atoms, 90 k-points, bands at 4 k-points): 39 s on 4 vCPUs (AMD EPYC 7R43).", "Our DFT code, r²SCAN DFPT Γ-point phonons, permittivity and Born charges with their ground state (18 atoms, 36 k-points, further k-points of its own for the field's response): 60 s on 16 vCPUs (Intel Xeon).", "pydefect, finite-size charge corrections, 22 runs: 1 to 3 s each on 4 vCPUs, summing to 45 s.", "Its runs, timed or not, include those on the perfect crystal, and any on an element, but not those behind its hull of competing phases."]}}